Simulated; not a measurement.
{"formula": "SnS2", "space_group": "R-3m", "property": "large polarons", "method": {"name": "r²SCAN+rVV10, by Fröhlich's model and Feynman's solution of it, from the band masses, the Born charges and the vibrations at Γ, with the response to a field in r²SCAN", "program": "dft", "known_error": "In our tests on six simple semiconductors and halides, the electrons' coupling lay within 20% of the value that follows from measurements in five (listed by Devreese, arXiv:cond-mat/0004497) and was half of it in CuCl (whose measured phonon we took from memory), and holes, edges of d or f bands and compounds of Pb, Bi or Po weren't tested."}, "notes": ["Spin–orbit coupling is left out. Where an edge is made of the levels of Sn, other than s levels, it can change that carrier's mass severalfold, and the other values change with the mass.", "Masses are in electron masses, at the polar phonons' energy from each band edge, and α is the Fröhlich coupling. The model leaves out short-range forces, which can trap a carrier whatever its α.", "Here k is in the reciprocal vectors of the cell that is given.", "The remaining notes are on the crystal's structure and ground state.", "A crystal with this formula and space group has been made, but this one began from another, predicted structure, and needn't have the same arrangement of atoms.", "The gap in r²SCAN+rVV10 is typically 20 to 30% too narrow, by our tests."], "structure": {"cell": {"a": 3.661, "c": 35.928}, "sites": [["Sn", "6c", 0, 0, 0.0829], ["S", "6c", 0, 0, 0.2097], ["S", "6c", 0, 0, 0.3755]], "relaxed_in": "r²SCAN+rVV10", "starting_structure": "a calculated one from the Open Quantum Materials Database"}, "values": {"electron_frohlich_coupling": 1.06, "electron_polaron_binding_meV": 39, "electron_polaron_mass_m_e": null, "hole_frohlich_coupling": 1.61, "hole_polaron_binding_meV": 61, "hole_polaron_mass_m_e": 1.6, "mean_longitudinal_polar_phonon_meV": 37}, "ground_state": {"method": "r²SCAN+rVV10", "program": "dft", "energy_above_hull_meV_per_atom": 0, "magnetic_order": "none"}, "notes_on_the_results": {"notes": ["ε∞ is 6.58 and ε₀ is 12.9, and 1/ε∞ − 1/ε₀, as a mean over directions, is 0.0691. The longitudinal polar modes that screen most lie between 32 and 44 meV.", "Electrons, at the zone-boundary point k = (0.5, 0, 0.5): the conductivity mass is 0.50, and α uses ⟨√m⟩² = 0.70. Summed over the polar modes, α is 1.06, and with a mean phonon of 37 meV the length √(ħ/2mω) is 12.2 Å. The polaron is bound by 39.4 meV, and its mass is 0.66. With the band's anisotropy, the coupling adds to the polaron's mass, to first order, as α = 1.47 would in a round band. By direction and band, the masses run from about 0.25 to 3.6 or more, so one mass stands for them only roughly. The conductivity mass and the polaron's mass are unsure, since they depend on how the band is interpolated and averaged between the calculated directions. So the polaron's mass counts as no value.", "Holes, at a point near k = (0.11, 0.11, 0): the conductivity mass is 1.1, and α uses ⟨√m⟩² = 1.4. Summed over the polar modes, α is 1.61, and with a mean phonon of 37 meV the length √(ħ/2mω) is 8.5 Å. The polaron is bound by 61.3 meV, and its mass is 1.6. With the band's anisotropy, the coupling adds to the polaron's mass, to first order, as α = 2.00 would in a round band. By direction and band, the masses run from about 0.52 to 3.9 or more, so one mass stands for them only roughly. At 0.39 Å⁻¹ from this edge the band is still within 0.04 eV of it, where even the heaviest fitted mass would put it 0.15 eV away. So the band is flatter along that way than the model takes it to be, or has another valley there, and these carriers' values are rough.", "Each band within 0.12 eV of an edge is calculated out to 0.4 Å⁻¹ from it, and interpolated smoothly between the calculated directions. The conductivity mass is from the carriers' mean squared speed in those bands, by Boltzmann's weights. Their kT is set to two fifths of the phonons' energy, so that a parabolic band's current would be carried at that energy.", "For the coupling and the range of masses, a band is taken as a parabola in each direction, which understates α and the polaron's mass where it flattens further out. Where it doesn't reach the phonons' energy, the parabola is fitted where it comes nearest to that, and is rough. In the coupling, a split-off band counts by its Boltzmann factor at 300 K, or is left out if it's over 0.04 eV away and flat in some direction. A polaron's mass is the conductivity mass times the factor that Feynman's whole solution gives for the ellipsoid that best fits its band."]}, "run_times": {"this_property": ["r²SCAN+rVV10 finite-difference Γ-point phonons with their ground state (6 atoms, 121 k-points): 14 s on 16 vCPUs (Intel Xeon).", "r²SCAN DFPT permittivity and Born charges with their ground state (6 atoms, 121 k-points, further k-points of its own for the field's response): 33 s on 4 vCPUs (AMD EPYC).", "r²SCAN+rVV10 single point with band energies, 4 runs (6 atoms, 100 k-points): from 6 s (bands at 1 k-point) to 15 s (bands at 98 k-points) on 4 vCPUs (Intel Xeon), summing to 35 s.", "r²SCAN+rVV10 single point with band energies (6 atoms, 100 k-points, bands at 197 k-points): 11 s on 16 vCPUs (Intel Xeon).", "r²SCAN+rVV10 single point with band energies, 3 runs (6 atoms, 100 k-points, bands at 15 k-points): 4 to 11 s each on 4 vCPUs (Intel Xeon), summing to 25 s.", "Together these used 13 vCPU-minutes."]}}